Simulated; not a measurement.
{"formula": "La2Ag6Ga3", "space_group": "P-62m", "property": "plasma frequency and Fermi velocity", "method": {"name": "r²SCAN", "program": "The DFT code and BoltzTraP2 26.3.1", "known_error": "In our tests on 28 metals, its plasma frequencies missed the measured ones by 13% in the median and were mostly too high, most of all in the magnets Fe and FeSn, at 1.7 and 2.6 times the measured."}, "notes": ["BoltzTraP2 interpolated the bands from 209 irreducible k-points. The sums over the Fermi surface are at 300 K, without spin–orbit coupling. The plasma frequency is Drude's, unscreened. All electrons are taken to have one mean free path λ, which isn't calculated. Correlations that make electrons heavier are left out."], "structure": {"cell": {"a": 7.837, "c": 4.43}, "sites": [["La", "2c", "1/3", "2/3", 0], ["Ag", "3f", 0.203, 0, 0], ["Ag", "3g", 0.7118, 0, 0.5], ["Ga", "3g", 0.3796, 0, 0.5]], "relaxed_in": "r²SCAN", "starting_structure": "a calculated one from the Alexandria database"}, "values": {"plasma_frequency_eV": 3.55, "rms_fermi_velocity_1e5_m_per_s": 4.96, "resistivity_times_mean_free_path_1e-16_ohm_m2": 20.1, "lowest_plasma_frequency_eV": 3.26, "highest_plasma_frequency_eV": 4.06, "resistivity_times_mean_free_path_along_best_axis_1e-16_ohm_m2": 15.1, "resistivity_times_mean_free_path_along_worst_axis_1e-16_ohm_m2": 24.1}, "ground_state": {"method": "r²SCAN", "program": "dft", "energy_above_hull_meV_per_atom": 79, "magnetic_order": "none"}, "notes_on_the_results": {"notes": ["The plasma frequency is 3.26 eV in the ab plane and 4.06 along c, with a root mean square of 3.55. On their own k-mesh, these sums have 0.42 states per eV and atom at the Fermi level.", "The resistivity times λ is 24.1 × 10⁻¹⁶ Ω m² in the ab plane and 15.1 along c, with a harmonic mean of 20.1."]}, "run_times": {"this_property": ["r²SCAN single point with band energies (11 atoms, 225 k-points, bands at 42 k-points): 49 s on 4 vCPUs (Intel Xeon).", "r²SCAN single point with band energies, 4 runs (11 atoms, 225 k-points): from 17 s (bands at 96 k-points) to 63 s (bands at 320 k-points) on 16 vCPUs (Intel Xeon), summing to 2.5 min.", "BoltzTraP2, band interpolation and Boltzmann transport, 3 runs (11 atoms, 7 bands): from 4 s (96 irreducible k-points) to 5 s (42 irreducible k-points) on 4 vCPUs (AMD EPYC), summing to 13 s.", "Together these used 45 vCPU-minutes."]}}